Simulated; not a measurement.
{"formula": "Na5TaS4Cl2", "space_group": "Amm2", "property": "spin–orbit splittings at the band edges", "method": {"name": "r²SCAN with spin–orbit coupling", "program": "dft", "known_error": "In our tests on 11 semiconductors with no atom heavier than tellurium, r²SCAN's split-off energies were typically 5% under the measured ones (in Carrier and Wei, arXiv:cond-mat/0403409), while its gaps are usually too narrow, and its spin splittings have had only one test against measurement (Sakano et al., arXiv:1205.3005)."}, "notes": ["The bands, and so the gap, were made self-consistent with spin–orbit coupling, with no atom moved.", "Coordinates of k are in the reciprocal axes of the conventional cell.", "The remaining notes are on the crystal's structure and ground state.", "The gap in r²SCAN+rVV10 is typically 20 to 30% too narrow, by our tests."], "structure": {"cell": {"a": 8.003, "b": 11.079, "c": 6.726}, "sites": [["Na", "2a", 0, 0, 0], ["Na", "8f", 0.2516, 0.1955, 0.4847], ["Ta", "2b", 0.5, 0, 0.9628], ["S", "4c", 0.2715, 0, 0.7613], ["S", "4e", 0.5, 0.1638, 0.1683], ["Cl", "4d", 0, 0.1954, 0.219]], "relaxed_in": "r²SCAN+rVV10", "starting_structure": "a calculated one from the Alexandria database"}, "values": {"r²SCAN_gap_without_the_coupling_eV": 3.0, "r²SCAN_gap_with_the_coupling_eV": 2.99, "valence_top_at": "zone-boundary point k = (0.5, 1, 0)", "conduction_bottom_at": "near k = (0.08, 1, 0)", "valence_spin_splitting_meV": 0, "valence_spin_splitting_coefficient_α_eV_Å": "under 0.05", "conduction_spin_splitting_meV": 12, "conduction_spin_splitting_coefficient_α_eV_Å": 0.14}, "ground_state": {"method": "r²SCAN+rVV10", "program": "dft", "energy_above_hull_meV_per_atom": 41, "magnetic_order": "none"}, "notes_on_the_results": {"notes": ["Without the coupling, neither edge is a threefold level that lies clear of the other bands, so no split-off energy is given.", "Spins at the valence edge: the band's two branches lie within 1 meV of each other. Near the zone-boundary point k = (0.5, 1, 0) they have no splitting that is linear in k, or one with a coefficient under 0.05 eV Å. The fit gives about 0.014, which is too small to be resolved here.", "Spins at the conduction edge: the band's two branches lie 12 meV apart. The edge lies 0.065 Å⁻¹ from the zone-boundary point k = (0, 1, 0), where time reversal makes them meet, and 3.1 meV lower than the band there. Near that point they part by 2αk, with a linear coefficient α of 0.14 eV Å along [0 1 0], 0.10 along [1 0 0], and next to nothing at right angles to both. The spins turn the opposite way to k as k goes round the point, in Dresselhaus's pattern. Their component along any one axis makes up at most 69% of their squared length, with each direction of k weighted by its splitting squared. Rashba's pattern makes up 4% of the spins' squared length, with the same weights."]}, "run_times": {"this_property": ["r²SCAN single point, 2 runs (12 atoms): 9 s (36 k-points) and 11 s (144 k-points) on 4 vCPUs (AMD EPYC).", "r²SCAN single point with band energies, 2 runs (12 atoms, 36 k-points): 15 s (bands at 15 k-points) and 37 s (bands at 57 k-points) on 4 vCPUs (AMD EPYC).", "r²SCAN+SOC single point with band energies (12 atoms, 36 k-points, with a search for the band edges over many further k-points): 17 s on 16 vCPUs (AMD EPYC).", "Together these used 9.3 vCPU-minutes."]}}